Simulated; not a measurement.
{"formula": "Ca4GeN4", "space_group": "P2_1/c", "property": "point defect", "of": {"defect": "Ge vacancy"}, "method": {"name": "HSE06 supercell at one k-point, with the atoms held where r²SCAN left them after a search in PBEsol, and corrected for its size", "program": "VASP 6.6.1, with our DFT code for the band gap and the permittivities, and pydefect 0.10.1 for the correction"}, "notes": ["Charges from +4 to −4 were calculated, in a supercell of 72 atoms whose images lie 11.0 Å apart. There, at one mean-value k-point, away from Γ, VASP relaxed 76 defect structures with PBEsol, and then, with r²SCAN, the best at each charge that the defect held. A relaxation stops, often at its first step in the second functional, once it is predicted to gain under 4 meV more in the first or 8 meV in the second, and that gain is counted. One that runs out of steps may have up to 50 meV left. The size correction (after Kumagai and Oba) uses a static permittivity of 13.9 to 17.0 by axis.", "The remaining notes are on the crystal's structure and ground state.", "The gap in r²SCAN is typically 20 to 30% too narrow, by our tests."], "caution": "Some of these results are doubtful; see the notes after them.", "values": {"host_band_gap_eV": 2.46, "stable_charges": null, "transition_levels": [{"charges": "+4/+3", "above_valence_band_eV": 0.6, "below_conduction_band_eV": 1.85}, {"charges": "+3/+2", "above_valence_band_eV": 1.03, "below_conduction_band_eV": 1.42}, {"charges": "+2/+1", "above_valence_band_eV": 1.5, "below_conduction_band_eV": 0.96}, {"charges": "+1/-1", "above_valence_band_eV": null, "below_conduction_band_eV": null}, {"charges": "-1/-2", "above_valence_band_eV": 2.35, "below_conduction_band_eV": 0.11}]}, "structure": {"cell": {"a": 9.232, "b": 6.027, "c": 11.107, "beta": 116.35}, "sites": [["Ca", "4e", 0.0476, 0.0766, 0.3793], ["Ca", "4e", 0.155, 0.0837, 0.1547], ["Ca", "4e", 0.3533, 0.656, 0.2303], ["Ca", "4e", 0.4222, 0.2443, 0.4557], ["Ge", "4e", 0.2304, 0.6405, 0.4473], ["N", "4e", 0.0884, 0.7466, 0.5144], ["N", "4e", 0.1643, 0.0846, 0.8135], ["N", "4e", 0.3024, 0.612, 0.8839], ["N", "4e", 0.4036, 0.5188, 0.6096]], "relaxed_in": "r²SCAN", "starting_structure": "a measured one from the Crystallography Open Database"}, "ground_state": {"method": "r²SCAN", "program": "our DFT code", "energy_above_hull_meV_per_atom": 0, "magnetic_order": "none"}, "notes_on_the_results": {"notes": ["VASP then ran HSE06 on ten of the defect's structures and on the perfect cell, with the atoms held. Those are the states that were stable in r²SCAN or might become so, and the hybrid hasn't tested any other charge. The valence-band top is the perfect cell's highest level, moved by r²SCAN's step from its k-point to the true top, and the gap of 2.5 eV is HSE06's by our DFT code.", "The study in r²SCAN has these doubts. The closed shell at a charge of 0 came out unstable beside a stable open one, from whose structure it wasn't started. So a lower form or spin of it may have been missed, and its energy and levels aren't settled. With the Fermi level at the conduction-band bottom, Ca on Ge's site and a distant vacancy of Ca together may cost less, so there this vacancy may turn into such a pair. The hybrid ran only on its structures, so a level beside a charge of 0 isn't settled here either.", "A hybrid can put a charge's structures and spins in another order than r²SCAN does, and tends to favour bonds between anions. So any other one that r²SCAN had relaxed was to be repeated too, if by r²SCAN's differences of energy it would come within 0.2 eV of being stable in HSE06, or within 0.8 eV where it has more such bonds than r²SCAN's choice. That added two runs, at a charge of +2 and 0, but none of them changes the stable states.", "As the Fermi level rises through the gap, the defect's charge seems to go from +4 to +3, then +2, then +1, then −1, then −2. (+4/+3) lies 0.60 eV above the valence-band top and 1.85 eV below the conduction-band bottom. (+3/+2) lies 1.03 eV above the valence-band top and 1.42 eV below the conduction-band bottom. (+2/+1) lies 1.50 eV above the valence-band top and 0.96 eV below the conduction-band bottom. (+1/−1) isn't settled, and came out 1.83 eV above the valence-band top and 0.62 eV below the conduction-band bottom. It takes more than one electron at once (negative U), and there the charge 0 lies 0.53 eV higher. (−1/−2) lies 2.35 eV above the valence-band top and 0.11 eV below the conduction-band bottom.", "At a charge of −2, one Ca atom nearby moves 2.5 Å, into the empty site, and then has 4 N at 2.27 to 2.49 Å, and two N have formed a bond of 1.42 Å. At a charge of −1, with one unpaired electron and 85% of the atoms' spin on two N, one Ca atom nearby moves 2.3 Å towards the site, and then has 4 N at 2.25 to 2.52 Å, and two N have formed a bond of 1.36 Å. At a charge of +1, with one unpaired electron and 69% of the atoms' spin on five Ca and two N, one N atom nearby moves 2.3 Å, into the empty site, and then has 2 N at 1.32 to 1.34 Å. At a charge of +2, one N atom nearby moves 2.2 Å, into the empty site, and then has 2 N at 1.31 to 1.34 Å. At a charge of +3, with one unpaired electron and 55% of the atoms' spin on five Ca and one N, one N atom nearby moves 2.5 Å, into the empty site, and then has 2 N at 1.37 Å, while one other N atom moves 1.7 Å towards the site, and 4 atoms have between them formed 3 N–N bonds of 1.36 Å.", "At a charge of +3, HSE06 leaves a force of 1.3 eV/Å, net of any in the perfect cell, on an atom, so that state might gain up to some tenths of an eV by relaxing.", "At a charge of −2 or above, the vacancy's holes can bond the anions around it in many ways. So further starting structures brought those anions together, or moved one towards the empty site. The most promising new structures, if any, were also relaxed in r²SCAN, and count where it finds them clearly lower. A still lower one isn't ruled out. That near the conduction-band bottom, and at so high a charge, (−1/−2) may not lie in the gap at all, given the error of the correction for the cell's size.", "At a charge of −2 it has in effect become Ca on Ge's site beside a vacancy of Ca. No barrier to that change was calculated, so a plain vacancy may persist, with other levels. Only the nearest neighbours are listed, so longer bonds may be left out.", "HSE06 often makes so wide a gap too narrow, by a few tenths of an eV or, in the widest, by over 2 eV, so levels may lie further from one edge or both than is given, and one just inside the true gap may be missed."], "on_the_method": {"known_error": "This sort of defect wasn't checked systematically, but donors' levels deeper than 0.1 eV were 0.3 eV from measured ones on average, and anion vacancies' 0.5 eV."}}, "run_times": {"this_property": ["Our DFT code, r²SCAN single point (36 atoms, 16 k-points): 25 s on 4 vCPUs (Intel Xeon 6975P-C).", "Our DFT code, HSE06 single point (36 atoms, 16 k-points): 2.5 min on 32 vCPUs (Intel Xeon).", "Our DFT code, r²SCAN single point with band energies (36 atoms, 50 k-points, bands at 4 k-points): 47 s on 4 vCPUs (Intel Xeon 6975P-C).", "Our DFT code, r²SCAN DFPT Γ-point phonons, permittivity and Born charges with their ground state (36 atoms, 36 k-points, further k-points of its own for the field's response): 10 s on one H100 GPU.", "pydefect, finite-size charge corrections, 88 runs: 1 to 5 s each on 4 vCPUs, summing to 3.4 min.", "Its runs, timed or not, include those on the perfect crystal, and the semilocal search for the defect's structures."]}}